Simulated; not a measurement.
{"series": "β-hydride elimination, as the crystal changes (reaction: C₂H₅* → H* + C₂H₄(g); face: (10-10); cover of the other sites: none; site: two bonded surface atoms; other atom's group: H)", "what_changes": "the crystal", "about": "These values are gathered from the members' own records, and the series may have further members that aren't given here. A pair of members is compared in the methods that have both. The methods disagree on it if two put it in opposite orders, each by more than any stated margin, and it's otherwise too close to tell if one is within that margin. Signs are counted likewise. A percentage is null where the mean size is within the margin. Agreement between methods doesn't show that they're right.", "quantities": [{"quantity": "the barrier from the lowest earlier minimum on the surface to the saddle, in eV", "methods_and_checks": ["Plane-wave PAW DFT on slabs in the DFT code, with no zero-point terms. A learned potential proposed the structures, r²SCAN+rVV10 converged them, and any other method is a single point on those. Too few measurements were found to check this sort of step. Against 2 barriers to ethylene's leaving from ethyl groups on Si(001), with and without Ge, with zero-point terms added and the lowest of our mechanisms for each, r²SCAN+rVV10 was off by 0.06 eV on average (3% of their mean size), and too high in 1. On the same structures the error was 0.17 eV (9%) in HSE06-D3(BJ), 0.16 eV (8%) in rev-vdW-DF2, 0.59 eV (31%) in RPBE. Both references rest on desorption peaks with an assumed prefactor, and are uncertain by about 15%. RPBE has no dispersion term, so can put a state that dispersion binds, as it does a large adsorbed molecule, far too high. The methods' agreement is therefore also counted without it."], "members": [{"member": "GaN, at two bonded surface atoms (Ga–C₂H₅ and N–H)", "note": "Its own record lists a doubt. Its largest rise ends at a product far above its lowest.", "r²SCAN+rVV10": 1.49, "HSE06-D3(BJ)": 1.65, "rev-vdW-DF2": 1.42, "RPBE": 1.54, "ωB97M-V": 1.64}, {"member": "InN, at two bonded surface atoms (In–C₂H₅ and N–H)", "r²SCAN+rVV10": 1.16, "HSE06-D3(BJ)": 1.34, "rev-vdW-DF2": 0.98, "RPBE": 1.04}], "agreement": {"margin": 0.03, "all methods but RPBE": {"on_each_member's_sign": {"agree": 2, "disagree": 0}, "on_each_pair's_order": {"agree": 1, "disagree": 0}}, "all methods": {"on_each_member's_sign": {"agree": 2, "disagree": 0}, "on_each_pair's_order": {"agree": 1, "disagree": 0}}, "HSE06-D3(BJ) against r²SCAN+rVV10": {"on_each_member's_sign": {"agree": 2, "disagree": 0}, "on_each_pair's_order": {"agree": 1, "disagree": 0}, "mean_difference": 0.17, "mean_absolute_difference_as_percent_of_the_mean_size": 12.8, "mean_absolute_difference_in_changes_between_members_as_percent_of_their_mean_size": 6.1}, "rev-vdW-DF2 against r²SCAN+rVV10": {"on_each_member's_sign": {"agree": 2, "disagree": 0}, "on_each_pair's_order": {"agree": 1, "disagree": 0}, "mean_difference": -0.125, "mean_absolute_difference_as_percent_of_the_mean_size": 9.4, "mean_absolute_difference_in_changes_between_members_as_percent_of_their_mean_size": 33.3}, "RPBE against r²SCAN+rVV10": {"on_each_member's_sign": {"agree": 2, "disagree": 0}, "on_each_pair's_order": {"agree": 1, "disagree": 0}, "mean_difference": -0.035, "mean_absolute_difference_as_percent_of_the_mean_size": 6.4, "mean_absolute_difference_in_changes_between_members_as_percent_of_their_mean_size": 51.5}}}, {"quantity": "the largest rise on the whole way from the reactants to the products, any desorption included, in eV", "methods_and_checks": ["Plane-wave PAW DFT on slabs in the DFT code, with no zero-point terms. A learned potential proposed the structures, r²SCAN+rVV10 converged them, and any other method is a single point on those. Too few measurements were found to check this sort of step. Against 2 barriers to ethylene's leaving from ethyl groups on Si(001), with and without Ge, with zero-point terms added and the lowest of our mechanisms for each, r²SCAN+rVV10 was off by 0.06 eV on average (3% of their mean size), and too high in 1. On the same structures the error was 0.17 eV (9%) in HSE06-D3(BJ), 0.16 eV (8%) in rev-vdW-DF2, 0.59 eV (31%) in RPBE. Both references rest on desorption peaks with an assumed prefactor, and are uncertain by about 15%. RPBE has no dispersion term, so can put a state that dispersion binds, as it does a large adsorbed molecule, far too high. The methods' agreement is therefore also counted without it."], "members": [{"member": "GaN, at two bonded surface atoms (Ga–C₂H₅ and N–H)", "note": "Its own record lists a doubt. Its largest rise ends at a product far above its lowest.", "r²SCAN+rVV10": 2.28, "HSE06-D3(BJ)": 2.39, "rev-vdW-DF2": 2.07, "RPBE": 1.6, "ωB97M-V": 2.25}, {"member": "InN, at two bonded surface atoms (In–C₂H₅ and N–H)", "r²SCAN+rVV10": 1.16, "HSE06-D3(BJ)": 1.34, "rev-vdW-DF2": 0.98, "RPBE": 1.04}], "agreement": {"margin": 0.03, "all methods but RPBE": {"on_each_member's_sign": {"agree": 2, "disagree": 0}, "on_each_pair's_order": {"agree": 1, "disagree": 0}}, "all methods": {"on_each_member's_sign": {"agree": 2, "disagree": 0}, "on_each_pair's_order": {"agree": 1, "disagree": 0}}, "HSE06-D3(BJ) against r²SCAN+rVV10": {"on_each_member's_sign": {"agree": 2, "disagree": 0}, "on_each_pair's_order": {"agree": 1, "disagree": 0}, "mean_difference": 0.145, "mean_absolute_difference_as_percent_of_the_mean_size": 8.4, "mean_absolute_difference_in_changes_between_members_as_percent_of_their_mean_size": 6.2}, "rev-vdW-DF2 against r²SCAN+rVV10": {"on_each_member's_sign": {"agree": 2, "disagree": 0}, "on_each_pair's_order": {"agree": 1, "disagree": 0}, "mean_difference": -0.195, "mean_absolute_difference_as_percent_of_the_mean_size": 11.3, "mean_absolute_difference_in_changes_between_members_as_percent_of_their_mean_size": 2.7}, "RPBE against r²SCAN+rVV10": {"on_each_member's_sign": {"agree": 2, "disagree": 0}, "on_each_pair's_order": {"agree": 1, "disagree": 0}, "mean_difference": -0.4, "mean_absolute_difference_as_percent_of_the_mean_size": 23.3, "mean_absolute_difference_in_changes_between_members_as_percent_of_their_mean_size": 50.0}}}, {"quantity": "the reaction energy, in eV", "methods_and_checks": ["Plane-wave PAW DFT on slabs in the DFT code, with no zero-point terms. A learned potential proposed the structures, r²SCAN+rVV10 converged them, and any other method is a single point on those. Too few measurements were found to check this sort of step. Against 2 barriers to ethylene's leaving from ethyl groups on Si(001), with and without Ge, with zero-point terms added and the lowest of our mechanisms for each, r²SCAN+rVV10 was off by 0.06 eV on average (3% of their mean size), and too high in 1. On the same structures the error was 0.17 eV (9%) in HSE06-D3(BJ), 0.16 eV (8%) in rev-vdW-DF2, 0.59 eV (31%) in RPBE. Both references rest on desorption peaks with an assumed prefactor, and are uncertain by about 15%. RPBE has no dispersion term, so can put a state that dispersion binds, as it does a large adsorbed molecule, far too high. The methods' agreement is therefore also counted without it."], "members": [{"member": "GaN, at two bonded surface atoms (Ga–C₂H₅ and N–H)", "note": "Its own record lists a doubt. Its largest rise ends at a product far above its lowest.", "r²SCAN+rVV10": 1.63, "HSE06-D3(BJ)": 1.72, "rev-vdW-DF2": 1.45, "RPBE": 0.99, "ωB97M-V": 1.58}, {"member": "InN, at two bonded surface atoms (In–C₂H₅ and N–H)", "r²SCAN+rVV10": 0.61, "HSE06-D3(BJ)": 0.76, "rev-vdW-DF2": 0.36, "RPBE": -0.01}], "agreement": {"margin": 0.03, "all methods but RPBE": {"on_each_member's_sign": {"agree": 2, "disagree": 0}, "on_each_pair's_order": {"agree": 1, "disagree": 0}}, "all methods": {"on_each_member's_sign": {"agree": 1, "disagree": 0, "too_close_to_tell": 1}, "on_each_pair's_order": {"agree": 1, "disagree": 0}}, "HSE06-D3(BJ) against r²SCAN+rVV10": {"on_each_member's_sign": {"agree": 2, "disagree": 0}, "on_each_pair's_order": {"agree": 1, "disagree": 0}, "mean_difference": 0.12, "mean_absolute_difference_as_percent_of_the_mean_size": 10.7, "mean_absolute_difference_in_changes_between_members_as_percent_of_their_mean_size": 5.9}, "rev-vdW-DF2 against r²SCAN+rVV10": {"on_each_member's_sign": {"agree": 2, "disagree": 0}, "on_each_pair's_order": {"agree": 1, "disagree": 0}, "mean_difference": -0.215, "mean_absolute_difference_as_percent_of_the_mean_size": 19.2, "mean_absolute_difference_in_changes_between_members_as_percent_of_their_mean_size": 6.9}, "RPBE against r²SCAN+rVV10": {"on_each_member's_sign": {"agree": 1, "disagree": 0, "too_close_to_tell": 1}, "on_each_pair's_order": {"agree": 1, "disagree": 0}, "mean_difference": -0.63, "mean_absolute_difference_as_percent_of_the_mean_size": 56.2, "mean_absolute_difference_in_changes_between_members_as_percent_of_their_mean_size": 2.0}}}]}